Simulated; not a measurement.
{"property": "capture of carriers at a defect's level", "host": "Hf₀.₅Zr₀.₅O₂ in hafnia's polar orthorhombic form, with Hf and Zr in alternate (001) planes", "formula": "HfZrO4", "space_group": "Pc", "defect": "Al on a site of Zr next to La on a site of Zr", "symbol": "Al_Zr–La_Zr", "level": "(0/-1)", "series": ["Capture at the levels of Al_Zr–La_Zr in Hf₀.₅Zr₀.₅O₂ in hafnia's polar orthorhombic form, with Hf and Zr in alternate (001) planes", "Capture at the (0/-1) level of Al_Zr in Hf₀.₅Zr₀.₅O₂ in hafnia's polar orthorhombic form, with Hf and Zr in alternate (001) planes, alone and with a neighbouring defect", "Capture at the (0/-1) level of La_Zr in Hf₀.₅Zr₀.₅O₂ in hafnia's polar orthorhombic form, with Hf and Zr in alternate (001) planes, alone and with a neighbouring defect"], "method": "Every value is calculated by DFT, and not measured, in our plane-wave PAW DFT code. Each is under its method's name: the screened hybrid HSE06; DD-r²SCAN, which is r²SCAN with a share of 1/ε∞ = 0.205 of unscreened exact exchange; the middle-range hybrid HISS; or plain r²SCAN, whose gap is too narrow. The cell has 144 sites, on r²SCAN's lattice, with one mean-value k-point and smooth cutoffs centred on 510 eV (HSE06 and HISS) and 540 eV (DD-r²SCAN and r²SCAN). Each charge's start came from a search of many sites, shapes and spins in r²SCAN and HSE06, on an earlier build. HSE06 relaxed those starts. To find two states that a downhill path joins, one charge's structure is then given the other charge and relaxed. Each method relaxed both states at those spins, and followed each along the line through the minima, with closed shells kept unpolarised. Lower electronic states were searched for at both minima's structures, and not at the other points. The points take a looser SCF tolerance than the default, which moved a test's energy by under 0.2 meV. Where the carrier leaves its orbital on the defect, the difference of the two curves is extended as a straight line. Levels have Kumagai and Oba's correction (Phys. Rev. B 89, 195205), and count from that method's own band edges. The ions beyond the cell are added, as a second vibration that a point charge displaces, to the relaxation energies, Huang–Rhys factors, light, barriers and cross-sections. Cross-sections follow Alkauskas, Yan and Van de Walle (Phys. Rev. B 90, 075202), on each method's anharmonic curves. All take HSE06's electron–phonon coupling with the bands within 26 meV of the edge, uncorrected for the cell's charge, and a point charge's Sommerfeld factor at HSE06's harmonic mean mass. That analysis is by our own code. There is no spin–orbit coupling, dispersion term, vibrational entropy or narrowing of the gap by vibrations.", "lab_check": {"result": "This kind missed most of the marks that were set before it was compared with measurements. Only its levels passed. The figures are HSE06's, mostly for Si, Ge and GaN, and no gate oxide or silicon nitride was checked.", "levels": "Passed in HSE06 and DD-r²SCAN, and missed in the other two. 55 of 57 were found, and missed by 0.13 eV on average (10% of the gap), and by up to 0.67. DD-r²SCAN's missed by 0.13, HISS's by 0.18 and r²SCAN's by 0.28. Differences within a host missed by 0.14 eV, which is 90% of their mean size, though those over 0.2 eV had the right sign in 93% of pairs. The only three in oxides (Ga₂O₃ and ZnO) were all about 0.4 eV too shallow (34 to 71% of their depth). HSE06's gaps of GaN and AlN are 8% too narrow, and the other hybrids' 5 to 16% too wide. Oxides' gaps may be further off.", "relaxation_energies": "Missed. 20 were too large by 0.17 eV on average (53% of the measured mean), as an offset and not a factor, and the other hybrids' were larger still. In GaN about 0.07 eV of that comes from how the measured ones are defined. Changes within a host were good to 28%, and those over 0.1 eV had the right sign in 96% of pairs. Ten phonon energies were 37% too low, largely as they leave out the ions beyond the cell.", "light": "Missed. All 16 energies were too low, by 0.45 eV on average (17%; DD-r²SCAN's missed by 12% and HISS's by 11%) and by up to 1.3 in ZnO, though changes over 0.2 eV within a host all had the right sign. Ten widths in GaN were within 11% on average, but their order was unreliable.", "cross_sections": "Missed badly. 30 of 44 got a value. The 16 that release under three times their relaxation energy were off by a median factor of 10, and by up to 10⁵. The other 14 were off by a median factor of about 6,000, and by up to 10¹⁰ or more, nearly all too low, as were all 7 at attractive centres.", "barriers": "Missed. The cross-sections' own had a value for only 11, which missed by 0.02 eV on average, or as much as their size. Of the 16 classical barriers on the curves, 8 were under 0.1 eV, and the rest were 0.12 to 2.3 eV. So a high barrier or a small cross-section here doesn't show that the real capture is slow."}, "known_error": "A random sample, of 69 levels of 25 defects, was repeated in HSE06 in a cell about twice as large, at one k-point. In gaps over 2 eV the levels moved by 0.3% of the gap on average, the relaxation energies by 1.5% of their mean and the barriers by 5% of theirs. In narrower gaps those were 1.3%, 7% and 27%, the last mostly in a few cases. Cross-sections typically moved under twofold, but at worst by over 10⁵ (in Ge). By the later, fuller set of those repeats, about one in nine distances between the minima, and one in seven Huang–Rhys factors, moved by 10% or more. Searching 26 crossings in all coordinates changed their barriers by about 20% of their mean, and lowered 5 by over 0.1 eV. In a small cell, VASP's HSE06 repeated 172 sums of the two relaxation energies to 0.3% of their mean in the wider gaps, and to 0.5% in the narrower. In one more it ended in another electronic state, and was 55% higher. A barrier that rests on an extended curve is rough. Searching 61 defects again, with three times the random moves, found a lower state at 7 of their 183 stable charges (4%).", "definitions": "Q is the mass-weighted distance along the straight line from the higher charge's minimum (x = 0) to the lower's (x = 1). A charge's relaxation energy is its energy at the other's structure above its own minimum. Its phonon energy is from the cell's curvature along Q about that minimum, and its Huang–Rhys factor counts the phonons in its relaxation. A barrier on the curves is the least classical energy at which the two states meet, with the carrier at its band's edge. Tunnelling or a crossing off the line can make a real activation energy far lower, and a repulsive centre's field adds to it. Marcus's is (released − λ)²/4λ, for the mean relaxation energy λ, where the two are within twofold. A capture is inverted if it releases more than the final charge's relaxation energy. Light's energies are vertical ones, between the level and that band's edge. They're given where they lie in the gap and both charges keep the carrier on the defect, and don't show that it glows. A width is at half height, for a Gaussian. It takes one vibration along the line for all those in the cell, and so is narrower than they would give wherever soft and stiff ones both take part. A cross-section is for direct capture by many phonons alone, into one final structure, and is the coefficient over √(3kT/m), with the density-of-states mass. It leaves out capture through excited or hydrogen-like states, other vibrations, Auger capture and light, so a real one can be far larger. The carrier is taken to be in its band, though many oxides trap holes by themselves. A host's atom between the sites, with an empty site beside it, has sometimes just swung aside by about 1 Å, with its bonds whole. A small v is a vacancy.", "notes_with_values_in_HSE06_unless_they_name_another_method": ["In this host HSE06 traps a hole with no defect, about 0.35 eV from its band's edge. So a defect binds one only by as much as its level is deeper than that.", "Some of these results are doubtful; see the notes after them."], "band_gap_eV": {"HSE06": 5.62, "DD-r²SCAN": 6.33, "HISS": 6.49, "r²SCAN": 4.47}, "level_above_valence_band_eV": {"HSE06": 1.89, "DD-r²SCAN": 2.09, "HISS": 2.53, "r²SCAN": 0.86}, "distance_between_the_minima_u½Å": {"HSE06": 3.54, "DD-r²SCAN": 3.45, "HISS": 3.4, "r²SCAN": 3.74}, "longest_move_of_an_atom_Å": {"HSE06": 0.51, "DD-r²SCAN": 0.49, "HISS": 0.5, "r²SCAN": 0.49}, "part_of_each_relaxation_energy_from_ions_beyond_the_cell_eV": 0.29, "states": [{"charge": 0, "net_spin_μB": 0, "structure_in_HSE06": "One O lies between the sites, with 1 O at 1.44 Å, 1 Al at 1.90 Å, 1 Hf at 2.25 Å and 1 La at 2.94 Å. One Al lies 0.59 Å from a 7-fold site of Zr, with 4 O at 1.78 to 1.90 Å. One La lies on a 7-fold site of Zr, with 8 O at 2.29 to 2.94 Å. A 3-fold site of O is empty, 1.21 Å from the O, 2.48 Å from the Al and 1.78 Å from the La.", "relaxation_energy_eV": {"HSE06": 2.53, "DD-r²SCAN": 2.57, "HISS": 3.16, "r²SCAN": 1.5}, "phonon_energy_meV": {"HSE06": 67, "DD-r²SCAN": 68, "HISS": 74, "r²SCAN": 59}, "Huang_Rhys_factor": {"HSE06": 37.0, "DD-r²SCAN": 37.0, "HISS": 42.0, "r²SCAN": 24.0}}, {"charge": -1, "net_spin_μB": 1, "structure_in_HSE06": "One Al lies 0.42 Å from a 7-fold site of Zr, with 5 O at 1.82 to 2.33 Å. One La lies on a 7-fold site of Zr, with 8 O at 2.31 to 2.89 Å. Those two atoms are 3.43 Å apart.", "relaxation_is_a_rough_one_from_an_extended_curve_in": "HSE06, DD-r²SCAN, HISS and r²SCAN", "relaxation_energy_eV": {"HSE06": 4.2, "DD-r²SCAN": 4.29, "HISS": 4.64, "r²SCAN": 3.8}, "phonon_energy_meV": {"HSE06": 43, "DD-r²SCAN": 44, "HISS": 46, "r²SCAN": 36}, "Huang_Rhys_factor": {"HSE06": 96.0, "DD-r²SCAN": 95.0, "HISS": 98.0, "r²SCAN": 100.0}}], "electron_capture": {"reaction": "Al_Zr–La_Zr(0) + e⁻ → Al_Zr–La_Zr(-1)", "centre": "neutral", "energy_released_eV": {"HSE06": 3.73, "DD-r²SCAN": 4.24, "HISS": 3.97, "r²SCAN": 3.61}, "barrier_rests_on_an_extended_curve_in": "HSE06, DD-r²SCAN, HISS and r²SCAN", "barrier_on_the_curves_eV": {"HSE06": 0.02, "DD-r²SCAN": 0.0, "HISS": 0.03, "r²SCAN": 0.0}, "Marcus's_barrier_eV": {"HSE06": 0.01, "DD-r²SCAN": 0.05, "HISS": 0.0}, "no_cross_section": "No usable electron–phonon coupling was obtained."}, "hole_capture": {"reaction": "Al_Zr–La_Zr(-1) + h⁺ → Al_Zr–La_Zr(0)", "centre": "attractive", "energy_released_eV": {"HSE06": 1.89, "DD-r²SCAN": 2.09, "HISS": 2.53, "r²SCAN": 0.86}, "barrier_on_the_curves_eV": {"DD-r²SCAN": 0.07, "HISS": 0.08}, "Marcus's_barrier_eV": {"HSE06": 0.16, "DD-r²SCAN": 0.13, "HISS": 0.12}, "no_cross_section": "No usable electron–phonon coupling was obtained."}, "agreement_between_methods": {"the_level_lies": {"in the gap's lower half": "HSE06, DD-r²SCAN, HISS and r²SCAN"}, "the_lower_barrier_on_the_curves_is": {"the electron's": "HSE06, DD-r²SCAN and r²SCAN", "neither, within 0.05 eV or both too high": "HISS"}, "the_electron's_capture_is": {"not inverted": "HSE06, DD-r²SCAN, HISS and r²SCAN"}, "the_hole's_capture_is": {"not inverted": "HSE06, DD-r²SCAN, HISS and r²SCAN"}, "range_of_λ_among_the_hybrids_as_percent_of_its_mean": 15}, "atoms_in_HSE06": {"orbital_that_takes_the_carrier": "By Löwdin's projections at x = 0.4 and one k-point, which can make like atoms differ, it has 42% on O2 (mostly p) and 41% on O1 (mostly p), and 2% on the half of the atoms that is furthest from the defect.", "bonds_and_near_distances_that_change_most_Å_from_0_to_-1": ["O2–O1 1.440 → 2.088", "O1–La1 2.935 → 2.457", "O12–Al1 2.661 → 2.333", "Hf2–O2 2.286 → 2.143", "Hf1–O1 2.246 → 2.123", "Zr1–O1 2.955 → 3.075"], "columns": "atom | place at x = 0, in Å from the defect's middle | move to x = 1, in Å | moments at x = 0 and 1, in μB | Bader charges likewise", "nearest_atoms": ["O1 | 0.13 -0.96 -0.51 | -0.30 0.40 0.07 | 0.00 0.41 | -0.84 -1.22", "Al1 | 1.61 -0.62 0.63 | -0.24 -0.07 -0.02 | 0.00 0.00 | 2.58 2.58", "La1 | -1.20 1.53 0.31 | -0.01 0.02 -0.01 | 0.00 0.03 | 2.19 2.20", "O2 | 0.10 -2.33 -0.95 | -0.05 -0.20 -0.14 | 0.00 0.48 | -0.75 -1.06", "O3 | 2.06 0.78 -0.38 | 0.02 -0.06 0.05 | 0.00 0.01 | -1.52 -1.50", "O4 | 2.58 -1.85 1.50 | -0.01 0.04 -0.03 | 0.00 0.00 | -1.52 -1.51", "O5 | 0.61 0.16 1.94 | 0.02 0.01 0.10 | 0.00 0.00 | -1.53 -1.51", "Hf1 | -1.08 -1.03 -2.40 | 0.06 -0.01 0.08 | 0.00 0.00 | 2.74 2.76", "O6 | 0.11 2.86 1.64 | 0.01 0.01 0.01 | 0.00 0.00 | -1.38 -1.38", "O7 | -2.01 0.65 2.32 | 0.01 0.02 0.03 | 0.00 0.00 | -1.37 -1.37", "O8 | -3.21 0.65 -0.50 | -0.03 0.02 0.01 | 0.00 0.00 | -1.36 -1.36", "O9 | 0.32 2.84 -1.05 | 0.01 0.01 0.00 | 0.00 0.00 | -1.39 -1.39", "O10 | -2.49 3.17 -1.03 | -0.01 0.01 -0.01 | 0.00 0.00 | -1.39 -1.39", "O11 | -2.63 3.10 1.60 | -0.02 0.02 0.01 | 0.00 0.01 | -1.38 -1.38", "O12 | -0.05 -2.41 1.68 | 0.07 0.09 -0.09 | 0.00 0.00 | -1.37 -1.41", "Zr1 | -1.42 -3.31 0.38 | 0.03 0.04 -0.06 | 0.00 0.00 | 2.74 2.74", "Hf2 | 1.69 -3.30 -2.27 | -0.03 0.01 0.00 | 0.00 0.02 | 2.78 2.78", "O13 | -0.52 -4.95 -0.44 | -0.03 -0.07 0.04 | 0.00 0.03 | -1.37 -1.36"]}, "curves_in_HSE06": {"columns": "x | Q in u½Å | the cell's energy in eV above its own minimum, of Al_Zr–La_Zr(0) | of Al_Zr–La_Zr(-1). Brackets mark a point that the curve leaves out, as one charge's electrons are changing their state there or before it, and a dash one that wasn't obtained.", "points": ["-0.49 | -1.75 | 2.654 | –", "-0.39 | -1.37 | 1.444 | –", "-0.27 | -0.97 | 0.634 | –", "-0.17 | -0.61 | 0.224 | (3.981)", "0.00 | 0.00 | 0.000 | (3.656)", "0.20 | 0.71 | 0.210 | 2.393", "0.40 | 1.42 | 0.696 | 1.236", "0.60 | 2.12 | 1.282 | 0.500", "0.80 | 2.83 | 1.829 | 0.115", "1.00 | 3.54 | 2.246 | 0.000", "1.22 | 4.30 | (2.559) | 0.118", "1.49 | 5.29 | (2.899) | 0.576", "1.79 | 6.32 | – | 1.377", "2.11 | 7.45 | – | 2.688"]}, "host_crystal": {"primitive_cell_Å": ["0.0000 5.0511 0.0000", "-0.0077 0.0000 5.0781", "5.2654 0.0000 -0.0080"], "supercell_matrix": [[-2, 1, -1], [1, -2, -1], [-1, -2, 1]], "nearest_image_Å": 12.5, "means_over_directions_in_r²SCAN": {"optical_permittivity": 4.88, "static_permittivity": 23.6, "mean_longitudinal_optical_phonon_meV": 83}, "masses_of_one_band_and_valley_in_HSE06": {"electron": {"density_of_states": 1.8, "harmonic_mean": 1.8}, "hole": {"density_of_states": 2.5, "harmonic_mean": 1.7}}}, "notes_on_the_results": {"notes_with_values_in_HSE06_unless_they_name_another_method": ["At the other charge's structure Al_Zr–La_Zr(0) has a lower electronic state than the one whose values are given: by 0.39 eV in HSE06 (net spin 2 μB), 0.46 eV in DD-r²SCAN (net spin 2 μB), 0.55 eV in HISS (net spin 0 μB) and 0.31 eV in r²SCAN (net spin 2 μB).", "Al_Zr–La_Zr(-1) is never the lowest charge (a negative U), by at least 0.29 eV: 0 and -2 are equal at 1.60 eV from the valence band's edge.", "In r²SCAN the relaxation energy of Al_Zr–La_Zr(0) is from a calculated point that the curves leave out, where the carrier has partly spread. The extended curve passes above it, at 1.65 eV, since the spreading lowers that point and the extension can overshoot."]}, "run_times": ["HSE06 relaxation and search for lower electronic states in our DFT code, 3 runs (144 atoms): 34 to 38 s each on one H100.", "HSE06 in our DFT code: both charges' relaxations, the points of both curves, and the searches for lower electronic states (144 atoms): 289 s on one H100.", "HSE06 relaxation of the perfect supercell, and band edges in the primitive cell, in our DFT code (144 atoms): 24 s on one H200.", "DD-r²SCAN in our DFT code: both charges' relaxations, the points of both curves, and the searches for lower electronic states (144 atoms): 308 s on one H100.", "DD-r²SCAN relaxation of the perfect supercell, and band edges in the primitive cell, in our DFT code (144 atoms): 24 s on one H200.", "HISS in our DFT code: both charges' relaxations, the points of both curves, and the searches for lower electronic states (144 atoms): 400 s on one H100.", "HISS relaxation of the perfect supercell, and band edges in the primitive cell, in our DFT code (144 atoms): 34 s on one H200.", "r²SCAN in our DFT code: both charges' relaxations, the points of both curves, and the searches for lower electronic states (144 atoms): 1,371 s on 32 vCPUs (AMD EPYC 9755).", "r²SCAN relaxation of the perfect supercell, and band edges in the primitive cell, in our DFT code (144 atoms): 17 s on 32 vCPUs (AMD EPYC)."]}